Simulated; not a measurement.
{"formula": "CaPdIO6", "space_group": "P-31c", "property": "electric field gradients and quadrupole couplings", "method": {"name": "r²SCAN", "program": "dft", "known_error": "In our tests on 74 crystals, none a known magnet or with a U, 83 quadrupole couplings lay typically 10% from the measured ones, but small ones can be far off, and in four salts with nearly degenerate d orbitals Fe's Mössbauer splittings were mostly 1.6 to 3 times too large."}, "notes": ["The gradients are for atoms at rest. Vzz is the tensor's principal value of largest size. A coupling is the size of eQVzz/h, for the isotope's tabulated quadrupole moment Q (Stone, IAEA, INDC(NDS)-0833, 2021).", "Spin–orbit coupling is left out, which can move the gradients at and beside I. In our tests it moved some heavy elements' by next to nothing, and Bi's in Bi₂Se₃ by over half.", "The remaining notes are on the crystal's structure and ground state.", "r²SCAN can choose the wrong magnetic order, or give one to a crystal that really has none."], "caution": "Some of these results are doubtful; see the notes after them.", "structure": {"cell": {"a": 5.259, "c": 9.911}, "sites": [["Ca", "2b", 0, 0, 0], ["Pd", "2c", "1/3", "2/3", 0.25], ["I", "2d", "2/3", "1/3", 0.25], ["O", "12i", 0.0293, 0.3788, 0.6418]], "relaxed_in": "r²SCAN", "starting_structure": "a calculated one from the Alexandria database"}, "values": {"sites": {"Ca": {"Vzz_1e21_V_per_m2": -1.28, "asymmetry": 0.51, "isotope": "43Ca", "quadrupole_coupling_size_MHz": 1.26, "highest_NQR_line_MHz": 0.263}, "Pd": {"Vzz_1e21_V_per_m2": null}, "I": {"Vzz_1e21_V_per_m2": -3.03, "asymmetry": 0.87, "Vzz_axis": "at 72° to its shortest bond (to O)", "isotope": "127I", "quadrupole_coupling_size_MHz": 50.5, "highest_NQR_line_MHz": 13.6}, "O": {"Vzz_1e21_V_per_m2": -14.4, "asymmetry": 0.68, "isotope": "17O", "quadrupole_coupling_size_MHz": 8.9, "highest_NQR_line_MHz": 2.48}}}, "ground_state": {"method": "r²SCAN", "program": "dft", "energy_above_hull_meV_per_atom": 29, "magnetic_order": "antiferromagnetic"}, "notes_on_the_results": {"notes": ["In 10²¹ V/m², Vzz comes out as +13.5 (asymmetry 0.12) at Pd. That isn't given as a value, since it's what is left of large parts that cancel, on which our codes have disagreed.", "By Löwdin's projections, I's p orbital along the axis of Vzz holds 0.83 electrons, and the two across it 0.83 each on average. These counts move charge from anions to cations, so they compare only between sites with like neighbours, and to about 0.03 electron. In our tests an imbalance of under 0.2 electron followed the gradient poorly.", "The gradients are those of the magnetic state, whose order, uneven filling of the orbitals or slight distortion can give a site a gradient or an asymmetry that the structure's symmetry forbids. Where it makes a site's atoms differ, the largest is given. Vzz runs from −14.4 to +13.3 at O. An NQR line leaves out the hyperfine field of that order, which would split it.", "Where the asymmetry is near 1, Vzz's sign and axis say little.", "The remaining notes are on the crystal's structure and ground state.", "A distortion to a lower symmetry strains the crystal by up to 1.7% and shifts atoms by up to 0.07 Å, which is averaged out in the structure that is given.", "Without a U, the gap in r²SCAN of a compound with moments on an open d shell can be several times too narrow."]}, "run_times": {"this_property": ["r²SCAN single point with electric field gradients (36 atoms, 90 k-points, spin-polarised): 17 s on 16 vCPUs (AMD EPYC).", "r²SCAN single point (36 atoms, 90 k-points, spin-polarised): 42 s on 16 vCPUs (Intel Xeon).", "Together these used 16 vCPU-minutes."]}}